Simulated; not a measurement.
{"formula": "Rb3Sc3USe8", "space_group": "R-3m", "property": "relaxed structure and formation energy", "method": {"name": "r²SCAN+rVV10", "program": "dft", "known_error": "On compounds of Pa to Cm in our tests, with or without rVV10, it missed over 50 measured formation enthalpies by 0.07 to 0.08 eV per atom and 147 volumes by 2.2% on average. Its competing phases and elements may have used any of our builds. Put on one zero, their energies agreed within 0.13 meV per atom in nine of ten, but about one magnetic run in fifty ended in another state."}, "notes": ["A learned potential took the relaxation's first steps, and DFT finished it. No distortion of lower symmetry was looked for, except any that an order of spins or orbitals brings, so the crystal may be unstable against one.", "The values with spin–orbit coupling rest on a further run, with no atom moved and the spins started along c. All the others leave it out. With Pa to Cm we haven't tested the coupling's effect on the formation energy against measurement, and it can differ much between functionals and between programs.", "The hull is built from a list of measured and predicted phases of these elements, in the same method. Most of those were relaxed by a learned potential and then loosely by DFT, which in a few left the potential's cell as it was.", "In our tests the cohesive energies of 22 transition metals missed by 0.4 eV per atom on average, and a compound carries its elements' errors in proportion.", "In our tests the cohesive energies of Th to Cm missed by up to 1 eV per atom.", "A label such as Se1 counts that element's sites, in the structure's order.", "The formation energy is relative to bcc Rb, hcp Sc (ferromagnetic in r²SCAN+rVV10, unlike the real metal; the moments lower that metal by about 40 meV per Sc atom), α-U and trigonal Se.", "Our list of phases has no other structure of this formula, so none was compared.", "A partly filled 5f shell has several states in r²SCAN, and a calculation can end in one that is up to 0.1 eV per atom above the lowest, with another gap and another ranking of the magnetic orders.", "The moments on uranium are the spins alone, without the orbital moment, which opposes the spin and is usually as large or larger. The real moments on uranium, and their order, may be quite different, or they may vanish.", "Uranium has no stable isotope, so this crystal is radioactive.", "r²SCAN+rVV10 can choose the wrong magnetic order, or give one to a crystal that really has none."], "caution": "Some of these results are doubtful; see the notes after them.", "structure": {"cell": {"a": 7.994, "c": 23.872}, "sites": [["Rb", "9d", 0.5, 0, 0.5], ["Sc", "9e", 0.5, 0, 0], ["U", "3a", 0, 0, 0], ["Se", "6c", 0, 0, 0.2713], ["Se", "18h", 0.1604, 0.8396, 0.603]], "relaxed_in": "r²SCAN+rVV10", "before_relaxation": {"source": "a calculated one from the Alexandria database", "space_group": "R-3m", "cell": {"a": 8.049, "c": 24.258}, "sites": [["Rb", "9d", 0.5, 0, 0.5], ["Sc", "9e", 0.5, 0, 0], ["U", "3a", 0, 0, 0], ["Se", "6c", 0, 0, 0.2718], ["Se", "18h", 0.1617, 0.8383, 0.604]]}}, "values": {"formation_energy_eV_per_atom": -1.804, "energy_above_hull_meV_per_atom": 4, "cohesive_energy_eV_per_atom": 4.65, "band_gap_eV": 0.36, "gap_is_direct": false, "least_direct_gap_eV": 0.66, "density_g_per_cm3": 4.75, "volume_Å3_per_atom": 29.36, "magnetic_order": "ferromagnetic", "kind_of_order_is_decided_in_this_method": false, "net_moment_μB_per_formula_unit": 2.0, "formation_energy_with_spin_orbit_eV_per_atom": -1.805, "band_gap_with_spin_orbit_eV": 0.3, "dimensions_of_bonding": 3, "is_polar": false, "nearest_neighbours_Å": {"Sc–Se": 2.73, "U–Se": 2.84, "Rb–Se": 3.4}, "neighbours": {"Rb": "6 Se at 3.40 Å", "Sc": "6 Se (4 at 2.73 and 2 at 2.74 Å) [ScSe₆ octahedron, angles 86 to 94°]", "U": "6 Se at 2.84 Å [USe₆ octahedron, angles 86 to 94°]", "Se1": "3 Sc at 2.74 Å and 3 Rb at 3.40 Å", "Se2": "2 Sc at 2.73 Å, 1 U at 2.84 Å and 2 Rb at 3.40 Å"}, "shortest_distances_of_other_pairs_Å": {"Rb–Rb": 4.0, "Sc–Sc": 4.0, "Sc–U": 4.0}, "lowest_mixture_of_other_formulas": [{"formula": "Rb2Sc2USe6", "space_group": "C2/m", "share_of_atoms": 0.733, "formation_energy_eV_per_atom": -1.785, "structure_is_from": "Alexandria"}, {"formula": "RbScSe2", "space_group": "R-3m", "share_of_atoms": 0.267, "formation_energy_eV_per_atom": -1.867, "structure_is_by_analogy": true}], "energy_above_that_mixture_meV_per_atom": 4}, "notes_on_the_results": {"notes": ["Through its 6 Se, Sc shares edges with 4 Sc and 2 U. Through its 6 Se, U shares edges with 6 Sc. That count leaves out Rb.", "The relaxed crystal is itself among the listed phases, one from Alexandria.", "The magnetic order is undecided, since an order that lay near or below parallel spins in rougher runs has no final run on this structure.", "The gap depends on the magnetic order: on the k-points of the final runs in r²SCAN+rVV10, an order with opposed spins at +2.1 meV per U has a gap about 0.3 eV wider than the given order's.", "A distortion to a lower symmetry strains the crystal by up to 0.2% and shifts atoms by up to 0.01 Å, which is averaged out in the structure that is given.", "The band gap is indirect, from Γ to the zone-boundary point k = (0, 0.5, 1). Both edges of the gap belong to the majority spin. The least direct gap within one spin lies at the zone-boundary point k = (0, 0.5, 1). r²SCAN puts the filled 5f levels of uranium too high and the empty ones too low, so the real gap may be much wider than r²SCAN's. Here k is in the reciprocal axes of the conventional cell.", "Spin–orbit coupling changes the gap by at most a third, and on average narrows the direct gaps by under a third of the least one, so the bands are taken not to be inverted by it."]}, "run_times": {"relaxation_and_ground_state": ["The learned potential PET-OMat, first guess at the structure, which DFT may not use (15 atoms): 11 s on 4 vCPUs (AMD EPYC).", "r²SCAN+rVV10 single point, 3 runs (15 atoms): from 24 s (25 k-points, spin-polarised) to 32 s (50 k-points, spin-polarised, light settings) on 4 vCPUs (Intel Xeon), summing to 83 s.", "r²SCAN+rVV10 single point, 11 runs (spin-polarised): from 10 s (15 atoms, 100 k-points, light settings) to 1.9 min (30 atoms, 50 k-points) on 16 vCPUs (Intel Xeon), summing to 8.0 min.", "r²SCAN+rVV10 relaxation, 4 runs (spin-polarised): from 4.1 min (15 atoms, 108 k-points, 5 steps) to 12 min (30 atoms, 24 k-points, 6 steps) on 16 vCPUs (Intel Xeon), summing to 31 min.", "r²SCAN+rVV10 single point, 3 runs (15 atoms, spin-polarised): from 43 s (128 k-points, light settings) to 17 min (192 k-points) on 16 vCPUs, summing to 18 min.", "r²SCAN+rVV10 single point with band energies, 2 runs (15 atoms, 192 k-points, spin-polarised): 17 min (bands at 10 k-points) and 23 min (bands at 86 k-points) on 16 vCPUs (Intel Xeon).", "r²SCAN+rVV10 single point with band energies (15 atoms, 30 k-points, bands at 14 k-points, spin-polarised): 34 s on 16 vCPUs (Intel Xeon).", "r²SCAN+rVV10+SOC single point with band energies, 2 runs (15 atoms, 30 k-points): 73 s (bands at 14 k-points) and 92 s (with a search for the band edges over many further k-points) on 16 vCPUs (Intel Xeon).", "Together these used 27 vCPU-hours."]}}